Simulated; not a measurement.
{"formula": "LaMg3Ni2", "space_group": "C2/m", "property": "electric field gradients and quadrupole couplings", "method": {"name": "r²SCAN", "program": "our DFT code", "known_error": "In our tests on 74 crystals, 83 quadrupole couplings of various elements lay typically 10% from the measured ones, and within 25% four times in five, though small ones can be far off."}, "notes": ["The gradients are for atoms at rest. Vzz is the tensor's principal value of largest size. A coupling is the size of eQVzz/h, for the isotope's tabulated quadrupole moment Q (Stone, IAEA, INDC(NDS)-0833, 2021). A site's number counts its element's sites in the structure's order."], "caution": "Some of these results are doubtful; see the notes after them.", "structure": {"cell": {"a": 16.327, "b": 4.009, "c": 8.594, "beta": 120.31}, "sites": [["La", "4i", 0.1385, 0, 0.1944], ["Mg", "4i", 0.0368, 0, 0.7017], ["Mg", "4i", 0.3212, 0, 0.0927], ["Mg", "4i", 0.3824, 0, 0.4898], ["Ni", "4i", 0.2075, 0, 0.7341], ["Ni", "4i", 0.4993, 0, 0.138]], "relaxed_in": "r²SCAN", "starting_structure": "a calculated one from the Alexandria database"}, "values": {"sites": {"La": {"Vzz_1e21_V_per_m2": -3.46, "asymmetry": 0.56, "Vzz_axis": "at 47° to its shortest bond (to Ni)", "isotope": "139La", "quadrupole_coupling_size_MHz": 17.2, "highest_NQR_line_MHz": 3.57}, "Mg1": {"Vzz_1e21_V_per_m2": 0.64, "asymmetry": 0.33, "isotope": "25Mg", "quadrupole_coupling_size_MHz": 3.06, "highest_NQR_line_MHz": 0.9}, "Mg2": {"Vzz_1e21_V_per_m2": -0.86, "asymmetry": 0.4, "isotope": "25Mg", "quadrupole_coupling_size_MHz": 4.12, "highest_NQR_line_MHz": 1.2}, "Mg3": {"Vzz_1e21_V_per_m2": 2.11, "asymmetry": 0.72, "isotope": "25Mg", "quadrupole_coupling_size_MHz": 10.1, "highest_NQR_line_MHz": 2.81}, "Ni1": {"Vzz_1e21_V_per_m2": -2.45, "asymmetry": 1.0, "isotope": "61Ni", "quadrupole_coupling_size_MHz": 9.61, "highest_NQR_line_MHz": 5.54}, "Ni2": {"Vzz_1e21_V_per_m2": -4.51, "asymmetry": 0.25, "isotope": "61Ni", "quadrupole_coupling_size_MHz": 17.7, "highest_NQR_line_MHz": 8.92}}}, "ground_state": {"method": "r²SCAN", "program": "our DFT code", "energy_above_hull_meV_per_atom": 80, "magnetic_order": "none"}, "notes_on_the_results": {"notes": ["The gradient at Ni1 and Ni2 is less sure than the known error says. In our repeats of gradients over 0.3 × 10²¹ V/m² that passed our other checks, our DFT code's and VASP's sizes differed by over a quarter at 17 of 48 sites of Ni and 12 of 44 of Ir, against 4% of all others.", "At Mg1, Mg2, Mg3, Ni1 and Ni2, a coarser mesh of k-points may change the gradient by up to a quarter, or by 0.04 × 10²¹ V/m² where it is small.", "Where the asymmetry is near 1, Vzz's sign and axis say little."]}, "run_times": {"this_property": ["Our DFT code, r²SCAN single point with electric field gradients, 2 runs (12 atoms): 28 s (882 k-points) and 29 s (400 k-points) on 16 vCPUs."]}}